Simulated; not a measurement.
{"formula": "GaH2P3O10·2H2O", "space_group": "P2/c", "property": "band gap under pressure", "method": {"name": "r²SCAN+rVV10, from cells of slightly less and more volume with the shape and atoms relaxed, at 0 K", "program": "dft", "known_error": "In our tests of r²SCAN on nine mostly stiff crystals without moments, the gap's dE/d ln V was on average 1.0 eV from the measured one and its dE/dP 7 meV per GPa, though a soft crystal's error per GPa can be many times that."}, "notes": ["Its molecules, chains or layers are only weakly bound to one another, so the modulus, and any slope per GPa, is rough.", "The remaining notes are on the crystal's structure and ground state.", "The gap in r²SCAN+rVV10 is typically 20 to 30% too narrow, by our tests."], "caution": "Some of these results are doubtful; see the notes after them.", "structure": {"cell": {"a": 7.824, "b": 4.877, "c": 11.759, "beta": 96.44}, "sites": [["Ga", "2a", 0, 0, 0], ["H", "4g", 0.2996, 0.0918, 0.3728], ["H", "4g", 0.4773, 0.0459, 0.8615], ["H", "4g", 0.5048, 0.3777, 0.3647], ["P", "2e", 0, 0.7567, 0.25], ["P", "4g", 0.2263, 0.4924, 0.0965], ["O", "4g", 0.0773, 0.0833, 0.8517], ["O", "4g", 0.1449, 0.44, 0.7142], ["O", "4g", 0.1456, 0.3216, 0.5035], ["O", "4g", 0.1999, 0.1908, 0.0751], ["O", "4g", 0.4115, 0.1213, 0.3469], ["O", "4g", 0.4199, 0.4449, 0.6242]], "relaxed_in": "r²SCAN+rVV10", "starting_structure": "a calculated one from the Materials Cloud three-dimensional crystals database, as copied in the data set Massive Atomic Diversity"}, "values": {"gap_slope_with_pressure_meV_per_GPa": null, "gap_slope_with_log_volume_eV": null, "least_direct_gap_slope_with_log_volume_eV": null, "hydrostatic_bulk_modulus_GPa": 32.0}, "ground_state": {"method": "r²SCAN+rVV10", "program": "dft", "energy_above_hull_meV_per_atom": 9, "band_gap_eV": 6.15, "magnetic_order": "none"}, "notes_on_the_results": {"notes": ["With 2% less and more volume (steps of 0.02 in ln V), and the shape and atoms relaxed, the pressure changes by +0.68 and −0.60 GPa, which is a bulk modulus of 32.0 GPa. Each 1% of volume changes a by 0.56%, b by 0.27% and c by 0.15%, and the angles too.", "The r²SCAN+rVV10 gap changes by +59 meV when squeezed and by −69 meV when stretched. Those make no single slope. The squeezed side alone gives a dE/d ln V of −2.94 eV and the stretched side −3.47, and neither counts as a result.", "The least direct gap changes by +59 meV when squeezed and by −69 meV when stretched. Those make no single slope. The squeezed side alone gives a dE/d ln V of −2.94 eV and the stretched side −3.47, and neither counts as a result.", "Its elastic constants didn't settle whether the structure is mechanically stable, and these results are for it with its symmetry kept."]}, "run_times": {"this_property": ["r²SCAN+rVV10 relaxation in a fixed cell, 7 runs (44 atoms, 96 k-points): from 21 s (1 step) to 69 s (9 steps) on 16 vCPUs (AMD EPYC), summing to 5.6 min.", "r²SCAN+rVV10 single point with band energies, 3 runs (44 atoms, 24 k-points, bands at 32 k-points): 13 to 15 s each on 16 vCPUs (AMD EPYC), summing to 42 s.", "Together these used 1.7 vCPU-hours."]}}